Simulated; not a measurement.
{"formula": "Y4SnGeN2", "space_group": "P-6m2", "property": "vacancy", "of": {"defect": "Ge vacancy", "charge": 0}, "method": {"name": "r²SCAN supercell, relaxed in a fixed cell", "program": "dft", "known_error": "In 25 pure metals the vacancy's energy was 0.3 eV from the measured one on average and up to 1.1 eV off; no alloy or metallic compound was checked, and of magnetic compounds only two oxides, whose O vacancies were 0.3 and 0.9 eV too high."}, "notes": ["It is in a supercell of 56 atoms that repeats every 9.4 Å.", "Its cell was run without spin, so no moment was looked for.", "In the compound the chemical potential of Ge is at most its element's, and wherever it is lower, the vacancy costs less by as much.", "The values leave out spin–orbit coupling."], "caution": "Some of these results are doubtful; see the notes after them.", "values": {"formation_energy_with_its_atom_put_in_its_element_eV": 1.73, "the_same_with_no_atom_moved_eV": 1.98, "element_as": "Ge (space group Fd-3m)", "change_of_net_moment_muB": null}, "structure": {"cell": {"a": 3.543, "c": 14.726}, "sites": [["Y", "2g", 0, 0, 0.3501], ["Y", "2h", "1/3", "2/3", 0.1698], ["Sn", "1a", 0, 0, 0], ["Ge", "1d", "1/3", "2/3", 0.5], ["N", "2i", "2/3", "1/3", 0.2582]], "relaxed_in": "r²SCAN", "starting_structure": "a calculated one from the Open Quantum Materials Database"}, "ground_state": {"method": "r²SCAN", "program": "dft", "energy_above_hull_meV_per_atom": 144, "magnetic_order": "none"}, "notes_on_the_results": {"notes": ["Another defect let the crystal relax to a form that is 4 meV per atom lower, so the crystal may be unstable, though in a metal so small a gain may come from the sampling of k-points.", "The energy with no atom moved is rough, since it adds the gain by relaxing as found on the relaxation's coarser k-points.", "Relaxing moves the nearest atoms: 6 Y by 0.05 Å outwards; 6 Ge by 0.12 Å inwards on average. The distances that shorten by 0.4 Å or more, to under 3.6 Å, are 3 Ge–Ge from 3.54 to 3.05 Å.", "The final run's finer k-points lowered the vacancy's energy by 0.09 eV, which is included. A learned potential (PET-OMat) finds the crystal itself ready to distort, which may be its own error, so DFT started from the undistorted crystal. Other minima weren't looked for, and one may be lower."]}, "run_times": {"this_property": ["The learned potential PET-OMat, relaxations of a supercell with a vacancy (55 atoms, 1 defect position): 41 s on 16 vCPUs (AMD EPYC).", "r²SCAN relaxation in a fixed cell, 2 runs (18 k-points): 40 s (55 atoms, 8 steps) and 96 s (56 atoms, 4 steps) on 16 vCPUs.", "r²SCAN single point, 2 runs (8 atoms): 10 s (126 k-points) and 42 s (1,008 k-points) on 4 vCPUs (Intel Xeon).", "r²SCAN single point, 2 runs (55 atoms): 14 s (18 k-points) and 48 s (144 k-points) on 16 vCPUs (AMD EPYC).", "Together these used 67 vCPU-minutes.", "Its runs, timed or not, include those on the perfect crystal, but not any shared ones behind its element's energy."]}}